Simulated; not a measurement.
{"formula": "MnC3N2H5Cl3", "space_group": "C2/c", "property": "a calculation that gave no result", "of": {"calculation": "magnetocrystalline anisotropy", "settings": {"functional": "r2SCAN", "self-consistent": false}}, "method": {"name": "magnetocrystalline anisotropy, for the crystal as relaxed in r²SCAN+rVV10", "program": "dft"}, "notes": ["The remaining notes are on the crystal's structure and ground state.", "Without a U, the gap in r²SCAN+rVV10 of a compound with moments on an open d shell can be several times too narrow.", "r²SCAN+rVV10 can choose the wrong magnetic order, or give one to a crystal that really has none."], "structure": {"cell": {"a": 22.297, "b": 3.705, "c": 20.699, "beta": 121.42}, "sites": [["Mn", "8f", 0.2063, 0.0356, 0.2965], ["C", "8f", 0.0155, 0.3941, 0.4281], ["C", "8f", 0.0835, 0.3112, 0.4858], ["C", "8f", 0.1271, 0.434, 0.461], ["N", "8f", 0.0193, 0.4424, 0.8728], ["N", "8f", 0.0866, 0.4186, 0.8928], ["H", "8f", 0.0201, 0.3345, 0.6781], ["H", "8f", 0.0353, 0.3485, 0.0787], ["H", "8f", 0.1005, 0.1796, 0.539], ["H", "8f", 0.0988, 0.3033, 0.8555], ["H", "8f", 0.1833, 0.4254, 0.4871], ["Cl", "8f", 0.0852, 0.0253, 0.2661], ["Cl", "8f", 0.1745, 0.4677, 0.6934], ["Cl", "8f", 0.2418, 0.4629, 0.8903]], "relaxed_in": "r²SCAN+rVV10", "starting_structure": "a measured one from the Crystallography Open Database"}, "ground_state": {"method": "r²SCAN+rVV10", "program": "dft", "energy_above_hull_meV_per_atom": 192, "magnetic_order": "antiferromagnetic"}, "notes_on_the_results": {"notes": ["The anisotropy is not settled, since the spins' response to spin–orbit coupling comes out unstable. An unstable response may be the method's fault, or the calculated collinear order may be no minimum."]}, "run_times": {"this_calculation": ["r²SCAN single point with force-theorem magnetic anisotropy, stopped by an error, 2 runs (112 atoms, 6 k-points, spin-polarised): 4.1 to 6.4 min each on 16 vCPUs (AMD EPYC).", "r²SCAN single point with force-theorem magnetic anisotropy, stopped by an error (112 atoms, 6 k-points, spin-polarised): 5.3 min on 32 vCPUs (AMD EPYC).", "Together these used 5.6 vCPU-hours."]}}